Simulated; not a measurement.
{"formula": "Sc2TiNi3", "space_group": "Immm", "property": "electric field gradients and quadrupole couplings", "method": {"name": "r²SCAN", "program": "our DFT code", "known_error": "In our tests on 74 crystals, 83 quadrupole couplings of various elements lay typically 10% from the measured ones, and within 25% four times in five, though small ones can be far off."}, "notes": ["The gradients are for atoms at rest. Vzz is the tensor's principal value of largest size. A coupling is the size of eQVzz/h, for the isotope's tabulated quadrupole moment Q (Stone, IAEA, INDC(NDS)-0833, 2021). A site's number counts its element's sites in the structure's order."], "caution": "Some of these results are doubtful; see the notes after them.", "structure": {"cell": {"a": 3.17, "b": 4.11, "c": 14.018}, "sites": [["Sc", "4i", 0, 0, 0.3277], ["Ti", "2b", 0, 0.5, 0.5], ["Ni", "2d", 0.5, 0, 0.5], ["Ni", "4i", 0, 0, 0.1302]], "relaxed_in": "r²SCAN", "starting_structure": "a guess, made by putting other elements into another crystal's structure, and relaxing or resizing it with learned potentials"}, "values": {"sites": {"Sc": {"Vzz_1e21_V_per_m2": 1.33, "asymmetry": 0.61, "Vzz_axis": "along a", "isotope": "45Sc", "quadrupole_coupling_size_MHz": 7.06, "highest_NQR_line_MHz": 1.45}, "Ti": {"Vzz_1e21_V_per_m2": -2.35, "asymmetry": 0.52, "isotope": "49Ti", "quadrupole_coupling_size_MHz": 14.0, "highest_NQR_line_MHz": 2.92}, "Ni1": {"Vzz_1e21_V_per_m2": -3.47, "asymmetry": 0.37, "isotope": "61Ni", "quadrupole_coupling_size_MHz": 13.6, "highest_NQR_line_MHz": 6.96}, "Ni2": {"Vzz_1e21_V_per_m2": -3.72, "asymmetry": 0.97, "isotope": "61Ni", "quadrupole_coupling_size_MHz": 14.6, "highest_NQR_line_MHz": 8.34}}}, "ground_state": {"method": "r²SCAN", "program": "our DFT code", "energy_above_hull_meV_per_atom": 0, "magnetic_order": "none"}, "notes_on_the_results": {"notes": ["The gradient at Ni1 and Ni2 is less sure than the known error says. In our repeats of gradients over 0.3 × 10²¹ V/m² that passed our other checks, our DFT code's and VASP's sizes differed by over a quarter at 17 of 48 sites of Ni and 12 of 44 of Ir, against 4% of all others.", "At Ti, Ni1 and Ni2, a coarser mesh of k-points may change the gradient by up to a quarter, or by 0.04 × 10²¹ V/m² where it is small.", "Where the asymmetry is near 1, Vzz's sign and axis say little.", "The remaining notes are on the crystal's structure and ground state.", "Learned potentials relaxed some other structures of this formula and put them higher, and DFT didn't calculate them, so one may still be lower."]}, "run_times": {"this_property": ["Our DFT code, r²SCAN single point with electric field gradients (6 atoms, 4,480 k-points): 23 s on 16 vCPUs (AMD EPYC).", "Our DFT code, r²SCAN single point with electric field gradients (6 atoms, 2,160 k-points): 36 s on 4 vCPUs (AMD EPYC).", "Together these used 8.5 vCPU-minutes."]}}